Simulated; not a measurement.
{"formula": "Na2BeGeCl6", "space_group": "R3", "property": "band gap's change with temperature", "method": {"name": "the non-adiabatic theory of Allen, Heine and Cardona, with r²SCAN's electrons and harmonic phonons from displaced atoms in a supercell", "program": "VASP 6.6.1, with our DFT code for the Born charges, the electronic permittivity and the expansion's effect on the gap; UPET 0.3.1 for the learned potentials; phonopy 4.13.0 to test the phonons; and our own scripts for the force constants, the longest polar waves, Fröhlich's estimate and the expansion", "known_error": "In our tests on tetrahedral group IV, III–V and II–VI semiconductors, 12 slopes near 300 K were typically 12% off measurement, mostly too gentle, and 15 zero-point shifts 40% off (most against the values in Miglio et al., arXiv:2011.12765), mostly too large in size, but other crystals may err far more: in LiH the method missed nearly all of the gap's measured fall from 0 to 300 K."}, "notes": ["Each shift, and each change of the cell, is from the static crystal, whose atoms are at rest. A band edge's shift is positive upward in energy. The edges' wave vectors are the ground state's, and a real or warm crystal may order its valleys otherwise. Excitons, spin–orbit coupling and the phonons' anharmonicity are left out.", "The thermal expansion is by the quasi-harmonic approximation to first order, in the learned potential PET-OMAD, on a structure that the potential relaxed and DFT didn't. Its strains are put on the cell that is given, and DFT gives their effect on the gap.", "Such potentials' expansions are typically 10 to 20% off measurement, and sometimes far more, and they often err on which axis expands more.", "The phonons were calculated in one supercell, of 80 atoms and with one wave vector for its electrons, and interpolated to a mesh of 12×12×12, with a correction for longer polar waves.", "A broadening of the levels by 20 meV leaves the polar phonons' part of the slope unsure by about 20%, and usually too steep.", "The interpolation has the atoms' dipoles but not their quadrupoles, which overstates the piezoelectric coupling to sound, and can steepen the gap's fall by a few hundredths of a meV/K.", "The vibrations are calculated without rVV10, in the cell that was relaxed with it.", "Fröhlich's binding, αħω, is what the field of the polar phonons alone would give a carrier at its band edge, and is only for comparison. Its mass is the square of the mean of √m over directions and over the edge's bands, a polar phonon's energy from the edge.", "A band edge's k is in the reciprocal vectors of the cell that is given.", "The remaining notes are on the crystal's structure and ground state.", "The gap of a halide in r²SCAN+rVV10 is typically 25 to 35% too narrow, by our tests."], "caution": "Some of these results are doubtful; see the notes after them.", "structure": {"cell": {"a": 6.512, "c": 19.868}, "sites": [["Na", "3a", 0, 0, 0], ["Na", "3a", 0, 0, 0.4977], ["Be", "3a", 0, 0, 0.2526], ["Ge", "3a", 0, 0, 0.8054], ["Cl", "9b", 0.0203, 0.3058, 0.2529], ["Cl", "9b", 0.0249, 0.6776, 0.4128]], "relaxed_in": "r²SCAN+rVV10", "starting_structure": "a calculated one from the Alexandria database"}, "values": {"slope_at_300_K_meV_per_K": null, "zero_point_shift_meV": null, "shift_at_300_K_meV": null, "change_from_0_to_300_K_meV": null, "band_gap_at_300_K_in_r²SCAN+rVV10_eV": null, "by_vibrations_at_a_fixed_lattice": {"slope_at_300_K_meV_per_K": -2.81, "zero_point_shift_meV": -730, "shift_at_300_K_meV": -1307}, "valence_edge_at_a_fixed_lattice": {"at": "a point near k = (0, 0.39, 1.25)", "slope_at_300_K_meV_per_K": 1.3, "zero_point_shift_meV": 445, "shift_at_300_K_meV": 710}, "conduction_edge_at_a_fixed_lattice": {"at": "the zone-boundary point k = (0.5, 0, 0.5)", "slope_at_300_K_meV_per_K": -1.51, "zero_point_shift_meV": -285, "shift_at_300_K_meV": -597}, "frohlich_coupling": {"hole": 12, "electron": 5.8}, "frohlich_binding_meV": {"hole": 320, "electron": 158}, "frohlich_mass_m_e": {"hole": 6.7, "electron": 1.6}, "mean_electronic_permittivity": 2.8, "mean_static_permittivity": 6.1, "mean_polar_phonon_meV": 27, "mean_phonon_meV": 23, "rms_displacement_along_one_axis_pm": {"Be": {"0 K": 7.9, "300 K": 16.0}, "Na": {"0 K": 7.9, "300 K": 17.8}, "Cl": {"0 K": 7.0, "300 K": 18.0}, "Ge": {"0 K": 5.3, "300 K": 15.6}}}, "ground_state": {"method": "r²SCAN+rVV10", "program": "our DFT code", "energy_above_hull_meV_per_atom": 44, "band_gap_eV": 4.56, "magnetic_order": "none"}, "notes_on_the_results": {"notes": ["The expansion changes the volume by +1.29% at 0 K and +5.53% at 300 K, by which temperature it has changed a by +0.58% and c by +4.32%.", "That would move the gap by +14 meV at 0 K and +56 meV at 300 K, with a slope of +0.155 meV/K.", "A check by a second learned potential gave no usable result.", "With that expansion the gap's shifts at 0 and 300 K would be −716 and −1252 meV, with a slope of −2.653 meV/K. Those totals are too unsure to be among the values, and the shifts at a fixed lattice aren't those of a real crystal.", "Halving that mesh moves the shifts at 0 and 300 K by 18 and 3 meV, and the slope by 0.07 meV/K.", "A hole couples so strongly that it may well trap itself, which this theory leaves out.", "An electron couples so strongly that it may well trap itself, which this theory leaves out.", "Cl moves so far that anharmonicity, which is left out, probably matters at 300 K.", "In VASP's runs for the vibrations, the gap between the wave vectors of the ground state's edges is 4.61 eV before any shift."]}, "run_times": {"this_property": ["Our DFT code, r²SCAN single point (10 atoms, 50 k-points): 9 s on 4 vCPUs (Intel Xeon).", "Our DFT code, r²SCAN DFPT permittivity and Born charges with their ground state (10 atoms, 50 k-points, further k-points of its own for the field's response): 7 s on 16 vCPUs (AMD EPYC).", "The learned potential PET-OMAD, relaxation, and quasi-harmonic phonons in supercells (10-atom unit cell): 45 s on 4 vCPUs (Intel Xeon).", "Our DFT code, r²SCAN+rVV10 single point, 4 runs (10 atoms, 196 k-points): 20 s each on 4 vCPUs (Intel Xeon), summing to 80 s.", "Our DFT code, r²SCAN+rVV10 single point with band energies, 8 runs (10 atoms, 50 k-points): from 11 s (bands at 1 k-point) to 20 s (bands at 37 k-points) on 4 vCPUs (Intel Xeon), summing to 2.1 min.", "The learned potential PET-MAD, relaxation, and quasi-harmonic phonons in supercells (10-atom unit cell): 59 s on 4 vCPUs (Intel Xeon)."]}}